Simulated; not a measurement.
{"material": "amorphous Al₀.₈Zr₀.₂O₁.₆ on Si", "family": "amorphous insulators on silicon, germanium and other cubic channels", "design": {"channel": "Si", "host": "Al", "guest": "Zr", "share": 0.2, "nitrogen": 0}, "what": "one periodic stack of amorphous Al₀.₈Zr₀.₂O₁.₆ and Si(001), with two interfaces", "formula": "Al40Zr10O96Si88", "method": "A stack is periodic, with two abrupt interfaces on Si(001), and has no native oxide, interlayer, hydrogen or fixed charge. The insulator has just enough extra anions to take the electrons of the faces' cut bonds. The insulator was melted and quenched between the faces by the learned potential PET-MAD, with every mass set to 25 u, under restraints that keep the channel whole, its back bonds free of anions, the anions apart and the film unpolarised. Then r²SCAN relaxed it for up to about eight steps at one k-point, with the channel's inner planes held, and lined up the two sides by the potentials at their atoms. The insulator's edges are medians over 6 cells of the glass alone, which PET-MAD quenched and r²SCAN relaxed. They are from PBE0 with 1/ε∞ of exact exchange, in one snapshot of PET-MAD's zero-point and 300 K vibrations. The channel's edges are HSE06's at r²SCAN's lattice, with the valence edge raised as spin–orbit coupling raises r²SCAN's. The code is our DFT code, but for the channel's lattice and spin–orbit shift and the glass's ε∞, which are VASP's.", "check_against_measurements": {"summary": "This method failed its check, against internal photoemission from one group on 12 channels and photoemission from seven groups on silicon. Between channels, a change in the insulator's conduction edge over the channel's valence edge was 0.68 eV off (root mean square), where 0.5 was allowed and predicting no change gives 0.70. A change of insulator was 0.69 eV off for electrons, against 0.64, and 0.87 for holes, against 0.92. Without silica, both were about twice as far off as predicting no change. Against internal photoemission, the conduction edges of insulators other than silica lay 0.5 eV too low on silicon, on average, and 0.5 eV too high on germanium. Barriers for holes were 0.7 eV too high on average, and Al₂O₃'s and HfO₂'s on silicon 0.9 to 2.3 eV too high. Nine of the alloy channels weren't compared, SiGe among them. The channel's gap, which the barrier for electrons subtracts, is unchecked, as are the density, the permittivity and the bonds.", "properties": {}}, "caveats": ["The potential feels no long-range field, and it sets where the ions near the interface end up, and so the interface's dipole. Melting eight pairs again in r²SCAN moved their mean barriers by up to 0.7 eV, and the standard errors leave that out.", "A stack has a gap if r²SCAN gives it over 0.3 eV at its one k-point. The others are averaged in, and the mean is unsound if they are the majority.", "By our own rule, a cell is partly crystallised if its cations' strongest Bragg peak is over half a perfect crystal's. Glassy ones have 0.15 to 0.4 of it, and some lie between.", "The hybrid's gaps of these glasses can miss those of real films by about 2 eV either way. Silica's is 9.9 eV against a measured 8.9 (Afanas'ev and Stesmans, 2000)."], "why_null": "On silicon, melts by this potential put the conduction edges of Al₂O₃, AlN and ZrO₂ 0.9 to 1.7 eV below those from internal photoemission, so such melts' barriers are left null where the cations are mostly Al or mostly Zr.", "against_photoemission": "This very pair wasn't compared. In the check's Al₂O₃ on Si, the insulator's conduction edge over the channel's valence edge is 1.37 eV below the median of 4 series of measurements (whose values span 0.6 eV), and the barrier for holes is 1.87 eV above the median of 6 series of measurements (whose values span 1.0 eV). This design may miss by another amount.", "this_stack": {"electron_barrier_ev": null, "hole_barrier_ev": null, "r2scan_gap_at_one_k_point_ev": 0.615}, "mean_of_all_stacks": {"electron_barrier_ev": null, "hole_barrier_ev": null, "percent_with_a_gap": 100.0}, "partly_crystallised": false, "strongest_bragg_peak_of_the_cations": 0.205, "mean_atom_of_the_channel_faces": {"bonds_to_insulator_anions": 2.0, "bonds_to_insulator_cations": 0.0, "bonds_along_the_face": 0.0, "share_with_under_four_bonds": 0.0}, "largest_force_left_ev_angstrom": 0.077, "quench_ps": 13.8, "structure_from_learned_potential": {"lattice_angstrom": [[10.88, 0.0, 0.0], [0.0, 10.88, 0.0], [0.0, 0.0, 30.519]], "sites_fractional": [["Si", 0.9709, 0.9674, 0.4492], ["Si", 0.265, 0.2708, 0.4458], ["Si", 0.0237, 0.5148, 0.4449], ["Si", 0.2207, 0.7301, 0.4431], ["Si", 0.5397, 0.0221, 0.4566], ["Si", 0.7416, 0.2385, 0.448], ["Si", 0.4698, 0.4739, 0.4427], ["Si", 0.7643, 0.7538, 0.4535], ["Si", 0.1289, 0.3757, 0.3991], ["Si", 0.3804, 0.1189, 0.4082], ["Si", 0.1166, 0.8744, 0.4009], ["Si", 0.3696, 0.6243, 0.4005], ["Si", 0.6251, 0.3724, 0.4023], ["Si", 0.8772, 0.1225, 0.404], ["Si", 0.6254, 0.8698, 0.4076], ["Si", 0.8713, 0.6198, 0.4042], ["Si", 0.9996, 0.2475, 0.3577], ["Si", 0.2512, 0.0007, 0.3596], ["Si", 0.9941, 0.7465, 0.3569], ["Si", 0.2499, 0.5006, 0.3547], ["Si", 0.4982, 0.2449, 0.3585], ["Si", 0.7484, 0.9972, 0.3591], ["Si", 0.5004, 0.752, 0.3589], ["Si", 0.748, 0.4992, 0.3577], ["Si", 0.125, 0.125, 0.3119], ["Si", 0.375, 0.375, 0.3119], ["Si", 0.125, 0.625, 0.3119], ["Si", 0.375, 0.875, 0.3119], ["Si", 0.625, 0.125, 0.3119], ["Si", 0.875, 0.375, 0.3119], ["Si", 0.625, 0.625, 0.3119], ["Si", 0.875, 0.875, 0.3119], ["Si", 0.0, 0.0, 0.2674], ["Si", 0.25, 0.25, 0.2674], ["Si", 0.0, 0.5, 0.2674], ["Si", 0.25, 0.75, 0.2674], ["Si", 0.5, 0.0, 0.2674], ["Si", 0.75, 0.25, 0.2674], ["Si", 0.5, 0.5, 0.2674], ["Si", 0.75, 0.75, 0.2674], ["Si", 0.125, 0.375, 0.2228], ["Si", 0.375, 0.125, 0.2228], ["Si", 0.125, 0.875, 0.2228], ["Si", 0.375, 0.625, 0.2228], ["Si", 0.625, 0.375, 0.2228], ["Si", 0.875, 0.125, 0.2228], ["Si", 0.625, 0.875, 0.2228], ["Si", 0.875, 0.625, 0.2228], ["Si", 0.0, 0.25, 0.1782], ["Si", 0.25, 0.0, 0.1782], ["Si", 0.0, 0.75, 0.1782], ["Si", 0.25, 0.5, 0.1782], ["Si", 0.5, 0.25, 0.1782], ["Si", 0.75, 0.0, 0.1782], ["Si", 0.5, 0.75, 0.1782], ["Si", 0.75, 0.5, 0.1782], ["Si", 0.125, 0.125, 0.1337], ["Si", 0.375, 0.375, 0.1337], ["Si", 0.125, 0.625, 0.1337], ["Si", 0.375, 0.875, 0.1337], ["Si", 0.625, 0.125, 0.1337], ["Si", 0.875, 0.375, 0.1337], ["Si", 0.625, 0.625, 0.1337], ["Si", 0.875, 0.875, 0.1337], ["Si", 0.998, 0.0031, 0.088], ["Si", 0.2506, 0.2502, 0.0872], ["Si", 0.0013, 0.5002, 0.09], ["Si", 0.2482, 0.7529, 0.091], ["Si", 0.4978, 0.0033, 0.0878], ["Si", 0.7472, 0.2532, 0.0889], ["Si", 0.5017, 0.5, 0.0875], ["Si", 0.7485, 0.7517, 0.0878], ["Si", 0.126, 0.3796, 0.0439], ["Si", 0.3762, 0.1303, 0.0404], ["Si", 0.1264, 0.8762, 0.0457], ["Si", 0.3753, 0.6335, 0.0469], ["Si", 0.6273, 0.3765, 0.0411], ["Si", 0.8722, 0.1311, 0.0437], ["Si", 0.6233, 0.8779, 0.0429], ["Si", 0.8819, 0.6283, 0.0456], ["Si", 0.972, 0.2842, 0.0008], ["Si", 0.2589, 0.9861, 0.9994], ["Si", 0.0296, 0.7289, 0.0007], ["Si", 0.2391, 0.5258, 0.0025], ["Si", 0.5284, 0.2291, 0.9943], ["Si", 0.7347, 0.0183, 0.9991], ["Si", 0.4687, 0.7797, 0.0001], ["Si", 0.7724, 0.4942, 0.0005], ["O", 0.3152, 0.8269, 0.5778], ["O", 0.3685, 0.3822, 0.8666], ["O", 0.5083, 0.7227, 0.9539], ["O", 0.7984, 0.7691, 0.8925], ["O", 0.1306, 0.6225, 0.9868], ["Al", 0.7621, 0.1727, 0.6641], ["O", 0.5046, 0.535, 0.7915], ["O", 0.5603, 0.7081, 0.7373], ["O", 0.6183, 0.3764, 0.7258], ["O", 0.0767, 0.79, 0.564], ["O", 0.4733, 0.974, 0.5966], ["Al", 0.2906, 0.9845, 0.5973], ["O", 0.6576, 0.2871, 0.6434], ["Al", 0.8723, 0.1308, 0.5799], ["O", 0.5446, 0.1111, 0.715], ["O", 0.5913, 0.3487, 0.8593], ["Al", 0.4812, 0.2421, 0.8909], ["O", 0.7023, 0.135, 0.5713], ["O", 0.7473, 0.0134, 0.6584], ["Al", 0.9271, 0.1468, 0.743], ["O", 0.3749, 0.7832, 0.8037], ["O", 0.1571, 0.6461, 0.6293], ["O", 0.2103, 0.2664, 0.8069], ["Al", 0.4017, 0.1446, 0.6884], ["Al", 0.4756, 0.3996, 0.8217], ["O", 0.0168, 0.2408, 0.9524], ["Zr", 0.444, 0.5141, 0.5458], ["O", 0.2621, 0.2672, 0.5735], ["O", 0.9824, 0.7834, 0.9551], ["O", 0.8768, 0.3945, 0.9792], ["O", 0.1876, 0.0324, 0.9563], ["O", 0.795, 0.9635, 0.9555], ["O", 0.0091, 0.6412, 0.7628], ["Al", 0.1678, 0.5908, 0.7549], ["O", 0.5233, 0.6766, 0.5664], ["Al", 0.9142, 0.3539, 0.5261], ["Zr", 0.2049, 0.7412, 0.8447], ["Al", 0.5811, 0.6769, 0.6779], ["O", 0.3082, 0.6532, 0.731], ["O", 0.6182, 0.9405, 0.7888], ["O", 0.8421, 0.2403, 0.8722], ["Al", 0.2233, 0.7485, 0.5404], ["Al", 0.0526, 0.39, 0.6931], ["O", 0.7961, 0.2875, 0.4938], ["O", 0.9065, 0.7602, 0.6397], ["O", 0.9883, 0.9767, 0.8913], ["O", 0.0132, 1.0, 0.4984], ["O", 0.7475, 0.6168, 0.6], ["Al", 0.144, 0.0314, 0.9019], ["Al", 0.2241, 0.2714, 0.8666], ["O", 0.1657, 0.4899, 0.7104], ["Zr", 0.9991, 0.8304, 0.7473], ["O", 0.8242, 0.887, 0.7411], ["O", 0.4383, 0.7377, 0.6499], ["Al", 0.1591, 0.19, 0.5405], ["Al", 0.427, 0.667, 0.7696], ["O", 0.0234, 0.0288, 0.7241], ["O", 0.7284, 0.7071, 0.5026], ["O", 0.3659, 0.8847, 0.9868], ["Al", 0.2713, 0.2982, 0.6284], ["O", 0.0842, 0.1786, 0.8745], ["O", 0.3041, 0.0918, 0.6451], ["O", 0.7711, 0.4409, 0.7987], ["O", 0.0934, 0.8086, 0.6952], ["O", 0.9802, 0.4531, 0.4897], ["Al", 0.6878, 0.7044, 0.5573], ["O", 0.0309, 0.6954, 0.8544], ["Zr", 0.9241, 0.575, 0.8243], ["Al", 0.1689, 0.524, 0.5883], ["O", 0.7772, 0.1694, 0.7222], ["Zr", 0.9737, 0.3513, 0.9027], ["Al", 0.6145, 0.2288, 0.7499], ["Al", 0.4637, 0.8061, 0.5976], ["Al", 0.4753, 0.7236, 0.8993], ["Al", 0.7378, 0.3206, 0.8366], ["O", 0.2644, 0.7928, 0.4886], ["O", 0.0389, 0.4447, 0.5761], ["O", 0.8219, 0.3598, 0.5761], ["Al", 0.2928, 0.4927, 0.9042], ["O", 0.6925, 0.1993, 0.7998], ["O", 0.7787, 0.9909, 0.849], ["O", 0.3125, 0.4795, 0.9596], ["O", 0.7641, 0.6799, 0.8017], ["O", 0.9315, 0.4639, 0.6596], ["O", 0.6355, 0.137, 0.4593], ["Al", 0.9611, 0.3519, 0.6143], ["O", 0.3291, 0.1562, 0.8848], ["O", 0.8937, 0.2037, 0.6329], ["O", 0.6315, 0.1215, 0.986], ["O", 0.1212, 0.6242, 0.4585], ["O", 0.3302, 0.6471, 0.8878], ["O", 0.5349, 0.9818, 0.5081], ["O", 0.4616, 0.2746, 0.7832], ["Al", 0.7893, 0.8804, 0.6253], ["Al", 0.3958, 0.0047, 0.8627], ["Al", 0.7419, 0.6167, 0.9073], ["O", 0.2787, 0.1544, 0.7264], ["O", 0.2487, 0.9231, 0.8746], ["O", 0.4931, 0.2743, 0.9457], ["Al", 0.837, 0.6022, 0.6467], ["O", 0.5043, 0.8666, 0.8715], ["O", 0.2955, 0.4641, 0.6208], ["Al", 0.9168, 0.0921, 0.8564], ["O", 0.2223, 0.5859, 0.808], ["O", 0.355, 0.0379, 0.8046], ["O", 0.9091, 0.9739, 0.5861], ["O", 0.5435, 0.3829, 0.5705], ["Al", 0.0694, 0.7845, 0.6282], ["O", 0.4096, 0.2932, 0.6655], ["O", 0.1557, 0.9244, 0.6306], ["O", 0.1133, 0.3047, 0.6492], ["O", 0.2623, 0.5888, 0.5471], ["O", 0.3679, 0.3745, 0.4638], ["O", 0.1789, 0.0357, 0.5584], ["O", 0.3233, 0.9195, 0.7199], ["O", 0.6654, 0.8132, 0.6666], ["O", 0.6067, 0.6505, 0.8751], ["O", 0.9563, 0.1452, 0.8006], ["Zr", 0.3111, 0.6021, 0.6669], ["Zr", 0.6669, 0.9341, 0.7179], ["Al", 0.547, 0.3784, 0.6724], ["O", 0.0085, 0.2941, 0.7387], ["Al", 0.0515, 0.2823, 0.796], ["O", 0.5158, 0.5359, 0.4891], ["Al", 0.6732, 0.2998, 0.5837], ["O", 0.8525, 0.5077, 0.8854], ["O", 0.1482, 0.8596, 0.7885], ["O", 0.1874, 0.2201, 0.4864], ["O", 0.9923, 0.2147, 0.5513], ["O", 0.718, 0.5687, 0.9596], ["Al", 0.6489, 0.064, 0.826], ["Al", 0.0402, 0.9442, 0.5504], ["Zr", 0.6774, 0.5484, 0.756], ["Al", 0.3272, 0.1829, 0.7797], ["Zr", 0.1824, 0.9961, 0.6903], ["Al", 0.3051, 0.906, 0.776], ["O", 0.733, 0.5945, 0.6936], ["O", 0.8652, 0.864, 0.4589], ["O", 0.5375, 0.1025, 0.8649], ["O", 0.1553, 0.4048, 0.8952], ["Al", 0.8917, 0.8761, 0.9231], ["O", 0.4984, 0.5313, 0.6719], ["O", 0.0015, 0.4041, 0.8282], ["Al", 0.5997, 0.0026, 0.5598], ["Zr", 0.6795, 0.8125, 0.8413], ["O", 0.6835, 0.8634, 0.5785]]}, "structure_after_r2scan": {"lattice_angstrom": [[10.88, 0.0, 0.0], [0.0, 10.88, 0.0], [0.0, 0.0, 30.519]], "sites_fractional": [["Si", 0.9721, 0.9675, 0.4469], ["Si", 0.2682, 0.2745, 0.4454], ["Si", 0.0239, 0.5157, 0.4435], ["Si", 0.2217, 0.7293, 0.4416], ["Si", 0.5402, 0.0222, 0.4537], ["Si", 0.7422, 0.237, 0.4466], ["Si", 0.4737, 0.4747, 0.4404], ["Si", 0.766, 0.7552, 0.4514], ["Si", 0.1304, 0.3763, 0.399], ["Si", 0.3813, 0.1208, 0.4082], ["Si", 0.1187, 0.8746, 0.4001], ["Si", 0.3709, 0.6245, 0.3998], ["Si", 0.627, 0.3712, 0.4014], ["Si", 0.8784, 0.1227, 0.4033], ["Si", 0.6258, 0.8696, 0.4067], ["Si", 0.8721, 0.6198, 0.4035], ["Si", 0.0008, 0.2481, 0.3572], ["Si", 0.2521, 0.0022, 0.359], ["Si", 0.9948, 0.7467, 0.3564], ["Si", 0.2502, 0.5007, 0.3542], ["Si", 0.4985, 0.245, 0.3578], ["Si", 0.7491, 0.9972, 0.3584], ["Si", 0.5011, 0.752, 0.358], ["Si", 0.7487, 0.4998, 0.357], ["Si", 0.125, 0.125, 0.3119], ["Si", 0.375, 0.375, 0.3119], ["Si", 0.125, 0.625, 0.3119], ["Si", 0.375, 0.875, 0.3119], ["Si", 0.625, 0.125, 0.3119], ["Si", 0.875, 0.375, 0.3119], ["Si", 0.625, 0.625, 0.3119], ["Si", 0.875, 0.875, 0.3119], ["Si", 0.0, 0.0, 0.2674], ["Si", 0.25, 0.25, 0.2674], ["Si", 0.0, 0.5, 0.2674], ["Si", 0.25, 0.75, 0.2674], ["Si", 0.5, 0.0, 0.2674], ["Si", 0.75, 0.25, 0.2674], ["Si", 0.5, 0.5, 0.2674], ["Si", 0.75, 0.75, 0.2674], ["Si", 0.125, 0.375, 0.2228], ["Si", 0.375, 0.125, 0.2228], ["Si", 0.125, 0.875, 0.2228], ["Si", 0.375, 0.625, 0.2228], ["Si", 0.625, 0.375, 0.2228], ["Si", 0.875, 0.125, 0.2228], ["Si", 0.625, 0.875, 0.2228], ["Si", 0.875, 0.625, 0.2228], ["Si", 0.0, 0.25, 0.1782], ["Si", 0.25, 0.0, 0.1782], ["Si", 0.0, 0.75, 0.1782], ["Si", 0.25, 0.5, 0.1782], ["Si", 0.5, 0.25, 0.1782], ["Si", 0.75, 0.0, 0.1782], ["Si", 0.5, 0.75, 0.1782], ["Si", 0.75, 0.5, 0.1782], ["Si", 0.125, 0.125, 0.1337], ["Si", 0.375, 0.375, 0.1337], ["Si", 0.125, 0.625, 0.1337], ["Si", 0.375, 0.875, 0.1337], ["Si", 0.625, 0.125, 0.1337], ["Si", 0.875, 0.375, 0.1337], ["Si", 0.625, 0.625, 0.1337], ["Si", 0.875, 0.875, 0.1337], ["Si", 0.9988, 0.0022, 0.0879], ["Si", 0.2509, 0.2493, 0.0872], ["Si", 0.0012, 0.4997, 0.0899], ["Si", 0.2485, 0.7523, 0.0906], ["Si", 0.4983, 0.002, 0.0876], ["Si", 0.7473, 0.2525, 0.0885], ["Si", 0.5021, 0.4997, 0.0872], ["Si", 0.7488, 0.751, 0.0877], ["Si", 0.126, 0.3787, 0.0435], ["Si", 0.3749, 0.1279, 0.0399], ["Si", 0.1253, 0.8747, 0.0448], ["Si", 0.3755, 0.6324, 0.046], ["Si", 0.6263, 0.3748, 0.0399], ["Si", 0.8715, 0.1286, 0.043], ["Si", 0.6236, 0.8761, 0.042], ["Si", 0.8812, 0.6269, 0.0451], ["Si", 0.9727, 0.2813, 0.0013], ["Si", 0.26, 0.9822, 0.9988], ["Si", 0.0285, 0.7268, 0.0003], ["Si", 0.2369, 0.5259, 0.0024], ["Si", 0.5267, 0.2251, 0.9945], ["Si", 0.7334, 0.0174, 0.9982], ["Si", 0.4689, 0.7785, 0.9994], ["Si", 0.7735, 0.4917, 0.0], ["O", 0.3174, 0.818, 0.5766], ["O", 0.3622, 0.376, 0.8669], ["O", 0.5108, 0.7211, 0.953], ["O", 0.8016, 0.7674, 0.8898], ["O", 0.13, 0.6221, 0.9848], ["Al", 0.7623, 0.1674, 0.6611], ["O", 0.5034, 0.5234, 0.7923], ["O", 0.5469, 0.6825, 0.7364], ["O", 0.6132, 0.3702, 0.7238], ["O", 0.0782, 0.7851, 0.5615], ["O", 0.4682, 0.9734, 0.5924], ["Al", 0.2909, 0.9771, 0.5948], ["O", 0.6575, 0.2817, 0.6408], ["Al", 0.8709, 0.1239, 0.5767], ["O", 0.5393, 0.1112, 0.7146], ["O", 0.5867, 0.3397, 0.8592], ["Al", 0.4774, 0.2333, 0.8911], ["O", 0.7011, 0.1303, 0.5682], ["O", 0.7433, 0.0099, 0.6525], ["Al", 0.927, 0.1333, 0.742], ["O", 0.3818, 0.7807, 0.8005], ["O", 0.1567, 0.6409, 0.6268], ["O", 0.2027, 0.2598, 0.806], ["Al", 0.3979, 0.1396, 0.6864], ["Al", 0.4697, 0.3941, 0.8232], ["O", 0.0167, 0.2368, 0.9522], ["Zr", 0.44, 0.502, 0.5391], ["O", 0.2619, 0.2621, 0.5716], ["O", 0.9776, 0.7793, 0.9545], ["O", 0.8794, 0.3927, 0.9771], ["O", 0.189, 0.0271, 0.9549], ["O", 0.7923, 0.9639, 0.9536], ["O", 0.0149, 0.6345, 0.7623], ["Al", 0.1693, 0.582, 0.751], ["O", 0.5179, 0.6662, 0.5617], ["Al", 0.9153, 0.3539, 0.5246], ["Zr", 0.2156, 0.7398, 0.8425], ["Al", 0.5826, 0.6737, 0.6775], ["O", 0.3033, 0.6515, 0.7247], ["O", 0.6205, 0.9394, 0.7868], ["O", 0.8412, 0.24, 0.8706], ["Al", 0.2254, 0.7423, 0.5383], ["Al", 0.0493, 0.3811, 0.6908], ["O", 0.7978, 0.285, 0.4926], ["O", 0.9037, 0.7536, 0.6364], ["O", 0.9875, 0.971, 0.8899], ["O", 0.0162, 0.0006, 0.4962], ["O", 0.7406, 0.6126, 0.599], ["Al", 0.1426, 0.0258, 0.9013], ["Al", 0.218, 0.2661, 0.8659], ["O", 0.1639, 0.4746, 0.7099], ["Zr", 0.0038, 0.8229, 0.7461], ["O", 0.8326, 0.8892, 0.7416], ["O", 0.4487, 0.7368, 0.6462], ["Al", 0.1584, 0.1844, 0.5386], ["Al", 0.4072, 0.6449, 0.7707], ["O", 0.0304, 0.0212, 0.7245], ["O", 0.7308, 0.7077, 0.5008], ["O", 0.3667, 0.8824, 0.9842], ["Al", 0.2698, 0.2946, 0.6263], ["O", 0.0804, 0.1717, 0.8741], ["O", 0.3027, 0.0854, 0.6429], ["O", 0.7658, 0.4388, 0.7991], ["O", 0.0888, 0.802, 0.692], ["O", 0.9783, 0.4548, 0.4883], ["Al", 0.6816, 0.6935, 0.5541], ["O", 0.0485, 0.6794, 0.8509], ["Zr", 0.9213, 0.5708, 0.8235], ["Al", 0.1675, 0.5185, 0.586], ["O", 0.7794, 0.1423, 0.7186], ["Zr", 0.9686, 0.3492, 0.9051], ["Al", 0.591, 0.2305, 0.7513], ["Al", 0.4714, 0.8022, 0.5928], ["Al", 0.477, 0.7198, 0.8987], ["Al", 0.7333, 0.3168, 0.8355], ["O", 0.2673, 0.7909, 0.4872], ["O", 0.0373, 0.4396, 0.5735], ["O", 0.8211, 0.3564, 0.5744], ["Al", 0.2881, 0.4876, 0.9042], ["O", 0.6864, 0.1983, 0.797], ["O", 0.7787, 0.9909, 0.8475], ["O", 0.3083, 0.4768, 0.9591], ["O", 0.7651, 0.6789, 0.7993], ["O", 0.9296, 0.4566, 0.6569], ["O", 0.6355, 0.1372, 0.459], ["Al", 0.9619, 0.3436, 0.6114], ["O", 0.3252, 0.1497, 0.8825], ["O", 0.893, 0.1967, 0.6299], ["O", 0.6302, 0.1193, 0.9838], ["O", 0.1213, 0.625, 0.4576], ["O", 0.3329, 0.6403, 0.8859], ["O", 0.5339, 0.9784, 0.5053], ["O", 0.4514, 0.2712, 0.7834], ["Al", 0.7833, 0.8712, 0.6232], ["Al", 0.3942, 0.9997, 0.8603], ["Al", 0.7437, 0.6171, 0.907], ["O", 0.2752, 0.1519, 0.7243], ["O", 0.247, 0.9173, 0.8724], ["O", 0.4865, 0.2679, 0.9455], ["Al", 0.8344, 0.5946, 0.6446], ["O", 0.5016, 0.862, 0.8696], ["O", 0.2928, 0.4591, 0.6187], ["Al", 0.9183, 0.0907, 0.8561], ["O", 0.2542, 0.5851, 0.8], ["O", 0.3522, 0.0326, 0.802], ["O", 0.9057, 0.9662, 0.5823], ["O", 0.5424, 0.3768, 0.5666], ["Al", 0.0677, 0.7783, 0.6258], ["O", 0.4082, 0.2875, 0.663], ["O", 0.1561, 0.9168, 0.6281], ["O", 0.1107, 0.2983, 0.6462], ["O", 0.2605, 0.582, 0.5444], ["O", 0.3699, 0.3806, 0.4655], ["O", 0.1784, 0.0303, 0.5566], ["O", 0.3249, 0.9174, 0.716], ["O", 0.6705, 0.8121, 0.6704], ["O", 0.6096, 0.6499, 0.8739], ["O", 0.9539, 0.1412, 0.7996], ["Zr", 0.319, 0.604, 0.6615], ["Zr", 0.68, 0.946, 0.7168], ["Al", 0.5462, 0.3732, 0.6695], ["O", 0.001, 0.2837, 0.7357], ["Al", 0.0456, 0.2796, 0.793], ["O", 0.5274, 0.5368, 0.486], ["Al", 0.6727, 0.2958, 0.5804], ["O", 0.8542, 0.509, 0.8845], ["O", 0.1557, 0.8518, 0.7855], ["O", 0.1888, 0.2219, 0.4854], ["O", 0.9921, 0.2117, 0.5502], ["O", 0.719, 0.5653, 0.9585], ["Al", 0.6488, 0.0617, 0.8244], ["Al", 0.04, 0.9384, 0.5474], ["Zr", 0.6714, 0.5448, 0.7549], ["Al", 0.3181, 0.1774, 0.7783], ["Zr", 0.1814, 0.9902, 0.6874], ["Al", 0.3117, 0.8998, 0.772], ["O", 0.7323, 0.5885, 0.6922], ["O", 0.8664, 0.8651, 0.4581], ["O", 0.5346, 0.0975, 0.8627], ["O", 0.1496, 0.4005, 0.8937], ["Al", 0.8899, 0.8744, 0.9228], ["O", 0.4998, 0.5261, 0.6667], ["O", 0.0011, 0.4054, 0.8235], ["Al", 0.5959, 0.001, 0.5569], ["Zr", 0.6792, 0.8089, 0.8393], ["O", 0.6681, 0.8531, 0.5786]]}, "definitions": "The barrier for holes is the channel's valence edge less the insulator's, and that for electrons is the insulator's conduction edge less the channel's. By our own rule, the glass's valence edge passes over one filled level for every 20 anions, which in oxides usually puts it 0.2 to 0.7 eV under the highest, and with nitrogen can put it further. Its conduction edge passes over up to as many empty levels that are spread over fewer than ten atoms.", "run_times": ["r²SCAN and HSE06 on the channel's crystal in our DFT code (8 atoms): 26 s on 16 vCPUs (Intel Xeon).", "melt, quench and vibrations of the glass with PET-MAD, 6 runs (117 atoms): 1,742 to 2,036 s each on 4 vCPUs (AMD EPYC).", "r²SCAN relaxation of the glass in our DFT code, 6 runs (117 atoms): 76 to 155 s each on 16 vCPUs (AMD EPYC).", "levels of the glass in our DFT code, once with HSE06 and twice with dielectric-dependent PBE0, 6 runs (117 atoms): 183 to 351 s each on 16 vCPUs (AMD EPYC, Intel Xeon).", "melt and quench of the insulator on the channel with PET-MAD, 10 runs (234 atoms): 627 to 1,438 s each on 16 vCPUs (AMD EPYC, Intel Xeon).", "r²SCAN relaxation of the stack in our DFT code, 10 runs (234 atoms): 113 to 273 s each on 16 vCPUs (AMD EPYC, Intel Xeon)."]}